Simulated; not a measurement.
{"formula": "CsRb3Ag2As2", "space_group": "Pm", "property": "relaxed structure and formation energy", "method": {"name": "r²SCAN+rVV10", "program": "dft"}, "notes": ["A learned potential took the relaxation's first steps, and DFT finished it. No distortion of lower symmetry was looked for, except any that an order of spins or orbitals brings, so the crystal may be unstable against one.", "The hull is built from a list of measured and predicted phases of these elements, in the same method. Most of those were relaxed by a learned potential and then loosely by DFT, which in a few left the potential's cell as it was.", "In our tests the cohesive energies of 22 transition metals missed by 0.4 eV per atom on average, and a compound carries its elements' errors in proportion.", "A label such as Rb1 counts that element's sites, in the structure's order.", "The formation energy is relative to bcc Cs, bcc Rb, fcc Ag and grey As.", "Our list of phases has no other structure of this formula, so none was compared.", "The gap in r²SCAN+rVV10 is typically 20 to 30% too narrow, by our tests."], "values": {"formation_energy_eV_per_atom": -0.467, "energy_above_hull_meV_per_atom": 5, "cohesive_energy_eV_per_atom": 2.43, "band_gap_eV": 1.3, "gap_is_direct": true, "least_direct_gap_eV": 1.3, "density_g_per_cm3": 4.75, "volume_Å3_per_atom": 33.0, "magnetic_order": "none", "dimensions_of_bonding": 3, "is_polar": true, "nearest_neighbours_Å": {"Ag–As": 2.53, "Rb–As": 3.52, "Rb–Rb": 3.6, "Cs–Rb": 3.62}, "neighbours": {"Cs": "7 Rb at 3.62 to 4.50 Å, 4 As (1 at 3.66, 1 at 3.68 and 2 at 3.75 Å) and 4 Ag (2 at 3.76 and 2 at 3.86 Å)", "Rb1": "4 As (1 at 3.52, 1 at 3.62 and 2 at 3.63 Å), 3 Cs (1 at 3.62, 1 at 4.24 and 1 at 4.50 Å), 4 Ag (2 at 3.75 and 2 at 4.10 Å) and 4 Rb (2 at 3.87 and 2 at 3.93 Å)", "Rb2": "5 Rb at 3.60 to 4.48 Å, 4 As (1 at 3.64, 1 at 3.73 and 2 at 3.75 Å), 4 Ag (2 at 3.70 and 2 at 3.89 Å) and 2 Cs at 3.91 Å", "Rb3": "4 As (1 at 3.56, 2 at 3.60 and 1 at 3.62 Å), 5 Rb at 3.60 to 4.48 Å, 4 Ag (2 at 3.72 and 2 at 4.12 Å) and 2 Cs at 3.86 Å", "Ag": "2 As at 2.53 and 2.54 Å (179° apart), 2 Ag at 3.08 and 3.10 Å, 4 Rb at 3.70 to 3.89 Å and 2 Cs at 3.76 and 3.86 Å", "As1 and As2": "2 Ag at 2.53 to 2.54 Å (75° apart), 6 Rb at 3.52 to 3.75 Å and 2 Cs at 3.66 to 3.75 Å"}, "lowest_mixture_of_other_formulas": [{"formula": "Rb2AgAs", "space_group": "Cmcm", "share_of_atoms": 0.75, "formation_energy_eV_per_atom": -0.463, "structure_is_by_analogy": true}, {"formula": "Cs2AgAs", "space_group": "Cmcm", "share_of_atoms": 0.25, "formation_energy_eV_per_atom": -0.496, "structure_is_by_analogy": true}], "energy_above_that_mixture_meV_per_atom": 5}, "structure": {"cell": {"a": 6.518, "b": 6.178, "c": 6.8, "beta": 105.41}, "sites": [["Cs", "1a", 0, 0, 0], ["Rb", "1a", 0.3497, 0, 0.6659], ["Rb", "1b", 0.0752, 0.5, 0.3651], ["Rb", "1b", 0.7314, 0.5, 0.7003], ["Ag", "2c", 0.5421, 0.2505, 0.1853], ["As", "1a", 0.7801, 0, 0.4431], ["As", "1b", 0.3004, 0.5, 0.9299]], "relaxed_in": "r²SCAN+rVV10", "before_relaxation": {"source": "a calculated one from the Open Quantum Materials Database", "space_group": "Pm", "cell": {"a": 6.716, "b": 6.399, "c": 6.757, "beta": 105.98}, "sites": [["Cs", "1a", 0, 0, 0], ["Rb", "1a", 0.3453, 0, 0.6606], ["Rb", "1b", 0.0508, 0.5, 0.3683], ["Rb", "1b", 0.7084, 0.5, 0.7082], ["Ag", "2c", 0.5286, 0.2505, 0.1852], ["As", "1a", 0.7689, 0, 0.4373], ["As", "1b", 0.2824, 0.5, 0.9377]]}}, "notes_on_the_results": {"notes": ["The relaxed crystal is itself among the listed phases, one from OQMD.", "No moments survive from a start with parallel spins.", "The band gap is direct, at Γ."], "on_the_method": {"known_error": "On compounds with a large volume per atom in our tests, it missed measured formation enthalpies by 0.06 eV per atom and volumes by 1.7% on average. Its competing phases and elements may have used any of our builds. Put on one zero, their energies agreed within 0.13 meV per atom in nine of ten, but about one magnetic run in fifty ended in another state."}}, "run_times": {"relaxation_and_ground_state": ["The learned potential PET-MAD, first guess at the structure, which DFT may not use (8 atoms): 15 s on 4 vCPUs (AMD EPYC).", "r²SCAN+rVV10 single point, 2 runs (8 atoms): 24 s (36 k-points, spin-polarised) and 37 s (150 k-points) on 4 vCPUs (Intel Xeon).", "r²SCAN+rVV10 relaxation (8 atoms, 36 k-points, 5 steps): 34 s on 4 vCPUs (Intel Xeon).", "r²SCAN+rVV10 single point with band energies (8 atoms, 36 k-points, bands at 99 k-points): 7 s on 16 vCPUs (AMD EPYC).", "r²SCAN+rVV10 single point with band energies (8 atoms, 36 k-points, bands at 5 k-points): 17 s on 4 vCPUs (Intel Xeon).", "Together these used 10 vCPU-minutes."]}}